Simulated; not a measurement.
{"formula": "NiSnTeO6", "space_group": "P-31c", "property": "Bader charges", "method": {"name": "r²SCAN+U (U = 2.4 eV on Ni), with Bader's analysis of the density", "program": "our DFT code", "known_error": "In our tests on over 100 crystals, our DFT code's and VASP's mean charges of an element differed by 0.01 e in the median, and by about 0.3 e at most, in perchlorates, where our DFT code's match a calculation with all the electrons."}, "notes": ["A Bader charge is not an oxidation state: in a salt it's usually smaller, and in an alloy it also counts how the atoms share the space.", "Our own script averages the atoms' charges, and gives any maximum of the density on a bond between two like atoms of a non-metal or metalloid to those atoms.", "The values leave out spin–orbit coupling.", "The remaining notes are on the crystal's structure and ground state.", "In our tests on oxides of divalent Mn or Ni, the gap in r²SCAN with a U was mostly too narrow, by up to 1.8 eV.", "r²SCAN+U can choose the wrong magnetic order, or give one to a crystal that really has none."], "structure": {"cell": {"a": 5.073, "c": 8.894}, "sites": [["Ni", "2c", "1/3", "2/3", 0.25], ["Sn", "2b", 0, 0, 0], ["Te", "2d", "2/3", "1/3", 0.25], ["O", "12i", 0.0173, 0.3512, 0.6296]], "relaxed_in": "r²SCAN+U (U = 2.4 eV on Ni)", "starting_structure": "a calculated one from the Alexandria database"}, "values": {"mean_charges_e": {"Ni": 1.36, "Sn": 2.65, "Te": 3.47, "O": -1.25}, "mean_basin_volumes_Å3": {"Ni": 8.4, "Sn": 10.1, "Te": 8.3, "O": 12.1}}, "ground_state": {"method": "r²SCAN+U", "program": "our DFT code", "energy_above_hull_meV_per_atom": 40, "magnetic_order": "antiferromagnetic"}, "notes_on_the_results": {"notes": ["The remaining notes are on the crystal's structure and ground state.", "The crystal lies 40 meV per atom above another structure of this formula, one built by analogy with a form of NiPtTeO₆, in space group P4_2nm."]}, "run_times": {"this_property": ["Our DFT code, r²SCAN+U single point with Bader charges (18 atoms, 320 k-points, spin-polarised): 36 s on 16 vCPUs (AMD EPYC)."]}}